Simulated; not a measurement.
{"formula": "Zr4RuIr3", "space_group": "I4/mmm", "property": "Mössbauer parameters", "of": {"nucleus": "193Ir"}, "method": {"name": "r²SCAN", "program": "dft", "known_error": "These runs use's own PAW data, which differ from the ground state's."}, "notes": ["Spin–orbit coupling is left out, which can move the gradients at and beside Ir. In our tests it moved some heavy elements' by next to nothing, and Bi's in Bi₂Se₃ by over half."], "structure": {"cell": {"a": 4.551, "c": 13.764}, "sites": [["Zr", "8g", 0, 0.5, 0.1244], ["Ru", "2a", 0, 0, 0], ["Ir", "2b", 0, 0, 0.5], ["Ir", "4e", 0, 0, 0.2353]], "relaxed_in": "r²SCAN", "starting_structure": "a calculated one from the Alexandria database"}, "values": {"sites": {"Ir1": {"isomer_shift_mm_per_s": 1.66, "quadrupole_splitting_mm_per_s": 1.37, "Vzz_1e21_V_per_m2": 8.9, "asymmetry": 0, "Vzz_axis": "along c"}, "Ir2": {"isomer_shift_mm_per_s": 1.66, "quadrupole_splitting_mm_per_s": -1.31, "Vzz_1e21_V_per_m2": -8.52, "asymmetry": 0, "Vzz_axis": "along c"}}, "mean_isomer_shift_mm_per_s": 1.66}, "ground_state": {"method": "r²SCAN", "program": "dft", "energy_above_hull_meV_per_atom": 82, "magnetic_order": "none"}, "notes_on_the_results": {"notes": ["The parameters are for atoms at rest. Velocities are for the γ ray of 73 keV. The splitting has the sign of eQVzz, for the ground level's tabulated quadrupole moment Q of +751 mb (Stone, IAEA, INDC(NDS)-0833, 2021). A site's number counts its element's sites in the structure's order.", "By Löwdin's projections in the DFT code, Ir1's d orbitals hold 8.01 electrons, and dxy + dx²−y² − (dxz + dyz)/2 − dz² is −0.13, with z along the axis of Vzz; Ir2's d orbitals hold 8.01 electrons, and dxy + dx²−y² − (dxz + dyz)/2 − dz² is −0.06, with z along the axis of Vzz. These counts move charge from anions to cations, so they compare only between sites with like neighbours, and to about 0.03 electron. A positive imbalance makes Vzz more positive, but uneven p orbitals, which aren't counted, often outweigh it.", "The isomer shift is against Ir metal, from the density at the nucleus by a straight line that is fitted to the measured shifts of 7 sites. So few sites make the known error itself unsure, and five of them are complex ions, which we calculated in salts of our own choice."]}, "run_times": {"this_property": ["r²SCAN single point with electric field gradients (8 atoms, 3,087 k-points): 29 s on 4 vCPUs (AMD EPYC).", "r²SCAN single point with electric field gradients on a coarser k-mesh as a check (8 atoms, 1,600 k-points): 39 s on 4 vCPUs (Intel Xeon).", "r²SCAN single point (8 atoms, 800 k-points): 29 s on 4 vCPUs (Intel Xeon).", "Together these used 6.5 vCPU-minutes."]}}